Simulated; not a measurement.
{"material": "Immm Ti₃B₄(001) on Fm-3m TiN(100)", "family": "joints between two conductors", "design": {"substrate": "TiN", "film": "Ti3B4", "fit": 1}, "method": "One abrupt interface between two stoichiometric slabs in vacuum, at 0 K, with the film strained to the substrate. Indices are on the axes of each space group's standard setting. Each crystal was relaxed beforehand in r²SCAN+rVV10 in VASP. The learned potential PET-MAD ranked its faces and endings, and with D3 chose the arrangement, and but for magnetic metals and some other magnets set the film's thinning and inner displacements and each slab's far face, which DFT holds as they are. r²SCAN+rVV10 in our DFT code (PAW, 480 eV, dipole correction) relaxed up to 6 Å on each side of the interface, and the same atoms of each slab alone, for up to three pairs of endings. The values are those of the pair with the highest work of separation less the cost of its two cuts, which is the potential's less what the bare slabs gain in DFT.", "check_against_measurements": {"summary": "The works were compared with published values for 30 pairs. The 6 pairs of solid elements, whose values rest on estimated surface energies, were 0.27 J/m² off (root mean square), but the 24 of a metal on a carbide, nitride or boride, mostly measured as liquid drops and then raised by 28% (the median by which the solid metals' calculated surface energies exceed their liquids' measured surface tensions), were 1.3 J/m² too high on average, and their differences hardly beat predicting none (1.15 against 1.26 J/m²). The work functions of 41 faces, nearly all of elements, were 0.31 eV off, and 0.11 eV too low on average. Works between other compounds, and the distance, are unchecked. About a fifth of the library was added after this comparison: most of its magnets, ordered alloys and semimetals, every crystal of over 24 atoms, and those with Pr, Nd or a noble gas.", "properties": {"work of separation": {"bar": "missed, with an error in a change of 1.18 J/m², against a bar of 0.45 and 1.44 for predicting no change", "least_change_taken_as_resolved": "1.45 J/m²"}, "contact potential": {"bar": "missed, with an error in a change of 0.41 eV, against a bar of 0.30 and 0.82 for predicting no change", "least_change_taken_as_resolved": "0.45 eV"}}}, "warnings": ["Nothing tests how far the two crystals would react in time, or whether this interface could be grown. Other faces, endings or oxygen contents can give very different values."], "substrate": {"formula": "TiN", "space_group": "Fm-3m", "lattice_lengths_A": [4.233, 4.233, 4.233], "face": "(100)", "cells_in_the_ending": 1, "outer_planes_before_relaxing": "TiN, TiN at 2.1 Å", "on_the_relaxed_bare_face": "each element's outermost atom lies at a depth of 0.0 Å for N and 0.2 Å for Ti", "bare_work_function_eV": 2.81}, "film": {"formula": "Ti3B4", "space_group": "Immm", "lattice_lengths_A": [3.033, 3.254, 13.715], "face": "(001)", "cells_in_the_ending": 1, "outer_planes_before_relaxing": "Ti, B at 0.7 Å, B at 1.7 Å, Ti at 2.5 Å", "on_the_relaxed_bare_face": "each element's outermost atom lies at a depth of 0.0 Å for Ti and 0.7 Å for B", "note": "The lattice lengths are the unstrained crystal's, and the bare levels the strained film's.", "bare_work_function_eV": 3.83}, "fit": "8 cells of Ti₃B₄(001) on 9 of TiN(100), with [1-10] along [011], in 80.6 Å² and 220 atoms; the film is strained by +4.7% and −2.5% in the plane and +0.4% along its normal", "values": {"work_of_separation_J_per_m2": 1.93, "shortest_distance_across_A": 2.19, "contact_potential_eV": 1.01}, "standard_errors": {}, "definitions": {"work_of_separation_J_per_m2": "The energy to part the interface into two relaxed slabs, with the film still strained.", "shortest_distance_across_A": "The shortest distance between an atom of the substrate and one of the film.", "contact_potential_eV": "The film's work function less the substrate's, on the bare faces that join."}, "search": ["the learned potential PET-MAD, with D3's dispersion, relaxed 32 placings, and has a work of separation of 2.47 J/m² for this one", "TiN ends, before relaxing and in one cell of its face, in TiN, TiN at 2.1 Å", "Ti₃B₄ ends, before relaxing and in one cell of its face, in Ti, B at 0.7 Å, B at 1.7 Å, Ti at 2.5 Å"], "other_endings": [], "bonding": "shortest distance across 2.19 Å (Ti–N, the film's atom first); contacts within 1.17 times their covalent radii and 0.7 Å of both atoms' shortest: Ti–N 14.9 per nm² at 2.19–2.59 Å, Ti–Ti 19.8 per nm² at 2.57–3.07 Å", "structure": {"cell_A": [[8.979, 0.0, 0.0], [0.0, 8.979, 0.0], [0.0, 0.0, 38.4]], "symbols": "Ti N Ti N Ti N Ti N Ti N Ti N Ti N Ti N Ti N Ti N Ti N Ti N Ti N Ti N Ti N Ti N Ti N Ti N Ti N Ti N Ti N Ti N Ti N Ti N Ti N Ti N Ti N Ti N Ti N Ti N Ti N Ti N Ti N Ti N Ti N Ti N Ti N Ti N Ti N Ti N Ti N Ti N Ti N Ti N Ti N Ti N Ti N Ti N Ti N Ti N Ti N Ti N Ti N Ti N Ti B B Ti B B Ti Ti B B Ti B B Ti Ti B B Ti B B Ti Ti B B Ti B B Ti Ti B B Ti B B Ti Ti B B Ti B B Ti Ti B B Ti B B Ti Ti B B Ti B B Ti Ti B B Ti B B Ti Ti B B Ti B B Ti Ti B B Ti B B Ti Ti B B Ti B B Ti Ti B B Ti B B Ti Ti B B Ti B B Ti Ti B B Ti B B Ti Ti B B Ti B B Ti", "substrate_atoms": 108, "positions_from_the_learned_potential_A": [[1.5, 1.49, 7.03], [0.0, 8.98, 6.85], [8.98, 8.98, 9.04], [1.5, 1.49, 9.02], [1.49, 1.5, 11.12], [8.98, 8.98, 11.15], [8.98, 0.0, 13.27], [1.5, 1.49, 13.24], [1.48, 1.48, 15.38], [0.0, 0.0, 15.39], [0.0, 0.0, 17.45], [1.46, 1.46, 17.61], [1.5, 4.49, 7.03], [0.0, 2.99, 6.85], [8.98, 2.99, 9.04], [1.5, 4.49, 9.02], [1.49, 4.49, 11.12], [8.98, 2.99, 11.15], [8.98, 2.99, 13.25], [1.5, 4.49, 13.23], [1.52, 4.49, 15.37], [0.0, 2.99, 15.33], [0.0, 3.08, 17.32], [1.54, 4.49, 17.52], [1.5, 7.48, 7.03], [0.0, 5.99, 6.85], [8.98, 5.98, 9.04], [1.5, 7.48, 9.02], [1.49, 7.48, 11.12], [8.98, 5.98, 11.15], [8.98, 5.99, 13.25], [1.5, 7.48, 13.25], [1.48, 7.5, 15.38], [8.98, 5.99, 15.32], [8.97, 5.9, 17.32], [1.46, 7.52, 17.63], [4.49, 1.49, 7.03], [2.99, 8.98, 6.85], [2.99, 8.98, 9.04], [4.49, 1.49, 9.02], [4.49, 1.5, 11.12], [2.99, 8.98, 11.15], [2.99, 0.0, 13.25], [4.49, 1.5, 13.23], [4.49, 1.52, 15.37], [2.99, 0.0, 15.32], [3.08, 0.01, 17.32], [4.49, 1.54, 17.52], [4.49, 4.49, 7.03], [2.99, 2.99, 6.85], [2.99, 2.99, 9.04], [4.49, 4.49, 9.02], [4.49, 4.49, 11.12], [2.99, 2.99, 11.15], [2.99, 2.99, 13.25], [4.49, 4.49, 13.24], [4.49, 4.49, 15.4], [2.99, 2.99, 15.34], [2.93, 2.92, 17.36], [4.49, 4.49, 17.47], [4.49, 7.48, 7.03], [2.99, 5.99, 6.85], [2.99, 5.98, 9.04], [4.49, 7.48, 9.02], [4.49, 7.48, 11.12], [2.99, 5.98, 11.15], [2.99, 5.99, 13.25], [4.49, 7.48, 13.23], [4.49, 7.46, 15.37], [2.99, 5.99, 15.35], [2.92, 6.06, 17.37], [4.49, 7.44, 17.52], [7.48, 1.49, 7.03], [5.99, 8.98, 6.85], [5.98, 8.98, 9.04], [7.48, 1.49, 9.02], [7.48, 1.5, 11.12], [5.99, 8.98, 11.15], [5.99, 8.98, 13.25], [7.48, 1.49, 13.25], [7.5, 1.48, 15.38], [5.99, 0.0, 15.32], [5.9, 8.97, 17.32], [7.52, 1.46, 17.63], [7.48, 4.49, 7.03], [5.99, 2.99, 6.85], [5.98, 2.99, 9.04], [7.48, 4.49, 9.02], [7.48, 4.49, 11.12], [5.99, 2.99, 11.15], [5.99, 2.99, 13.25], [7.48, 4.49, 13.23], [7.46, 4.49, 15.36], [5.99, 2.99, 15.34], [6.06, 2.93, 17.37], [7.44, 4.49, 17.52], [7.48, 7.48, 7.03], [5.99, 5.99, 6.85], [5.98, 5.98, 9.04], [7.48, 7.48, 9.02], [7.48, 7.48, 11.12], [5.99, 5.98, 11.15], [5.98, 5.99, 13.25], [7.48, 7.48, 13.24], [7.5, 7.5, 15.38], [5.99, 5.99, 15.33], [6.05, 6.05, 17.35], [7.52, 7.52, 17.6], [4.5, 8.97, 31.55], [4.5, 6.73, 30.86], [1.13, 7.85, 29.93], [3.38, 7.85, 29.06], [1.14, 7.85, 28.17], [2.26, 8.97, 27.26], [2.26, 6.73, 26.51], [4.5, 6.73, 24.75], [4.5, 8.97, 24.0], [3.38, 7.85, 23.09], [3.38, 1.11, 22.2], [3.39, 7.85, 21.3], [2.28, 6.7, 20.46], [2.12, 8.94, 19.68], [0.01, 8.97, 31.55], [0.01, 6.73, 30.86], [5.62, 7.85, 29.93], [7.87, 7.85, 29.06], [5.62, 7.85, 28.17], [6.75, 8.97, 27.26], [6.75, 6.73, 26.51], [0.01, 6.73, 24.75], [0.01, 8.97, 24.01], [7.87, 7.85, 23.1], [7.87, 1.12, 22.21], [7.86, 7.84, 21.34], [6.74, 6.72, 20.47], [6.89, 0.03, 19.68], [2.26, 6.73, 31.55], [2.26, 4.48, 30.86], [7.87, 5.61, 29.93], [1.14, 5.61, 29.06], [7.87, 5.61, 28.17], [0.01, 6.73, 27.26], [0.01, 4.48, 26.51], [2.26, 4.48, 24.75], [2.26, 6.73, 24.0], [1.14, 5.6, 23.09], [1.14, 7.85, 22.2], [1.14, 5.6, 21.3], [0.01, 4.48, 20.45], [0.05, 6.87, 19.68], [4.5, 4.49, 31.55], [4.5, 2.24, 30.86], [1.13, 3.36, 29.93], [3.38, 3.36, 29.06], [1.14, 3.36, 28.17], [2.26, 4.48, 27.26], [2.26, 2.24, 26.51], [4.5, 2.24, 24.75], [4.5, 4.48, 24.0], [3.38, 3.36, 23.09], [3.38, 5.61, 22.21], [3.38, 3.37, 21.31], [2.27, 2.25, 20.47], [2.18, 4.47, 19.61], [6.75, 6.73, 31.55], [6.75, 4.48, 30.86], [3.38, 5.61, 29.93], [5.62, 5.61, 29.06], [3.38, 5.61, 28.17], [4.5, 6.73, 27.26], [4.5, 4.48, 26.51], [6.75, 4.48, 24.75], [6.75, 6.73, 24.0], [5.63, 5.61, 23.09], [5.62, 7.85, 22.2], [5.62, 5.6, 21.31], [4.5, 4.49, 20.49], [4.52, 6.8, 19.62], [0.01, 4.49, 31.55], [0.01, 2.24, 30.86], [5.62, 3.36, 29.93], [7.87, 3.36, 29.06], [5.62, 3.36, 28.17], [6.75, 4.48, 27.26], [6.75, 2.24, 26.51], [0.01, 2.24, 24.75], [0.01, 4.48, 24.0], [7.87, 3.37, 23.09], [7.87, 5.6, 22.2], [7.87, 3.37, 21.3], [6.72, 2.27, 20.46], [6.82, 4.5, 19.62], [2.26, 2.24, 31.55], [2.26, 8.97, 30.86], [7.87, 1.12, 29.93], [1.14, 1.12, 29.06], [7.87, 1.12, 28.17], [0.01, 2.24, 27.26], [0.01, 8.97, 26.51], [2.26, 8.97, 24.75], [2.26, 2.24, 24.0], [1.14, 1.12, 23.1], [1.13, 3.36, 22.2], [1.14, 1.12, 21.34], [0.01, 8.98, 20.5], [8.96, 2.1, 19.68], [6.75, 2.24, 31.55], [6.75, 8.97, 30.86], [3.38, 1.12, 29.93], [5.62, 1.12, 29.06], [3.38, 1.12, 28.17], [4.5, 2.24, 27.26], [4.5, 8.97, 26.51], [6.75, 8.97, 24.75], [6.75, 2.24, 24.0], [5.62, 1.12, 23.09], [5.62, 3.36, 22.21], [5.62, 1.12, 21.3], [4.5, 8.97, 20.45], [4.48, 2.16, 19.61]], "relaxed_positions_A": [[1.5, 1.49, 7.03], [0.0, 8.98, 6.85], [8.98, 8.98, 9.04], [1.5, 1.49, 9.02], [1.49, 1.5, 11.12], [8.98, 8.98, 11.15], [8.98, -0.0, 13.26], [1.5, 1.5, 13.22], [1.47, 1.47, 15.34], [-0.0, -0.0, 15.37], [0.0, -0.0, 17.39], [1.45, 1.45, 17.64], [1.5, 4.49, 7.03], [0.0, 2.99, 6.85], [8.98, 2.99, 9.04], [1.5, 4.49, 9.02], [1.49, 4.49, 11.12], [8.98, 2.99, 11.15], [8.98, 2.99, 13.26], [1.49, 4.49, 13.22], [1.53, 4.49, 15.32], [-0.0, 2.99, 15.33], [0.0, 3.1, 17.31], [1.55, 4.49, 17.54], [1.5, 7.48, 7.03], [0.0, 5.99, 6.85], [8.98, 5.98, 9.04], [1.5, 7.48, 9.02], [1.49, 7.48, 11.12], [8.98, 5.98, 11.15], [8.97, 5.99, 13.26], [1.5, 7.48, 13.22], [1.48, 7.5, 15.34], [8.98, 5.99, 15.33], [8.97, 5.88, 17.31], [1.45, 7.53, 17.66], [4.49, 1.49, 7.03], [2.99, 8.98, 6.85], [2.99, 8.98, 9.04], [4.49, 1.49, 9.02], [4.49, 1.5, 11.12], [2.99, 8.98, 11.15], [2.99, 0.0, 13.26], [4.49, 1.49, 13.22], [4.49, 1.53, 15.32], [2.99, -0.0, 15.33], [3.1, 0.0, 17.31], [4.49, 1.55, 17.54], [4.49, 4.49, 7.03], [2.99, 2.99, 6.85], [2.99, 2.99, 9.04], [4.49, 4.49, 9.02], [4.49, 4.49, 11.12], [2.99, 2.99, 11.15], [2.99, 3.0, 13.25], [4.49, 4.49, 13.21], [4.49, 4.49, 15.36], [2.99, 2.99, 15.33], [2.93, 2.93, 17.35], [4.49, 4.49, 17.35], [4.49, 7.48, 7.03], [2.99, 5.99, 6.85], [2.99, 5.98, 9.04], [4.49, 7.48, 9.02], [4.49, 7.48, 11.12], [2.99, 5.98, 11.15], [3.0, 5.98, 13.25], [4.49, 7.49, 13.22], [4.49, 7.45, 15.32], [2.99, 5.99, 15.34], [2.94, 6.04, 17.36], [4.49, 7.43, 17.54], [7.48, 1.49, 7.03], [5.99, 8.98, 6.85], [5.98, 8.98, 9.04], [7.48, 1.49, 9.02], [7.48, 1.5, 11.12], [5.99, 8.98, 11.15], [5.99, 8.97, 13.26], [7.48, 1.5, 13.23], [7.5, 1.47, 15.34], [5.99, 0.0, 15.33], [5.88, 8.97, 17.31], [7.53, 1.45, 17.66], [7.48, 4.49, 7.03], [5.99, 2.99, 6.85], [5.98, 2.99, 9.04], [7.48, 4.49, 9.02], [7.48, 4.49, 11.12], [5.99, 2.99, 11.15], [5.98, 3.0, 13.25], [7.48, 4.49, 13.22], [7.45, 4.49, 15.32], [5.99, 2.99, 15.34], [6.04, 2.94, 17.36], [7.43, 4.49, 17.54], [7.48, 7.48, 7.03], [5.99, 5.99, 6.85], [5.98, 5.98, 9.04], [7.48, 7.48, 9.02], [7.48, 7.48, 11.12], [5.99, 5.98, 11.15], [5.98, 5.98, 13.25], [7.48, 7.48, 13.22], [7.5, 7.5, 15.34], [5.99, 5.99, 15.33], [6.05, 6.05, 17.35], [7.53, 7.53, 17.64], [4.49, 8.98, 31.57], [4.5, 6.73, 30.88], [1.13, 7.85, 29.95], [3.37, 7.85, 29.08], [1.13, 7.85, 28.19], [2.25, 8.97, 27.28], [2.25, 6.73, 26.53], [4.5, 6.73, 24.77], [4.5, 8.97, 24.02], [3.38, 7.85, 23.1], [3.37, 1.12, 22.21], [3.37, 7.85, 21.31], [2.27, 6.71, 20.48], [2.07, 8.94, 19.67], [0.01, 8.98, 31.57], [0.01, 6.73, 30.88], [5.62, 7.85, 29.95], [7.86, 7.85, 29.08], [5.62, 7.85, 28.19], [6.74, 8.97, 27.28], [6.74, 6.73, 26.53], [0.01, 6.73, 24.77], [0.01, 8.97, 24.04], [7.86, 7.85, 23.12], [7.86, 1.12, 22.24], [7.85, 7.84, 21.38], [6.73, 6.72, 20.48], [6.92, 0.03, 19.66], [2.25, 6.73, 31.57], [2.25, 4.49, 30.88], [7.86, 5.61, 29.95], [1.13, 5.61, 29.08], [7.86, 5.61, 28.19], [0.01, 6.73, 27.28], [0.01, 4.49, 26.53], [2.25, 4.49, 24.77], [2.26, 6.73, 24.02], [1.13, 5.6, 23.1], [1.13, 7.85, 22.24], [1.13, 5.61, 21.31], [0.01, 4.49, 20.44], [0.04, 6.91, 19.67], [4.49, 4.49, 31.57], [4.5, 2.24, 30.88], [1.13, 3.36, 29.95], [3.37, 3.36, 29.08], [1.13, 3.36, 28.19], [2.25, 4.49, 27.28], [2.25, 2.24, 26.53], [4.5, 2.24, 24.77], [4.5, 4.49, 24.01], [3.37, 3.36, 23.1], [3.37, 5.61, 22.21], [3.38, 3.37, 21.33], [2.26, 2.25, 20.48], [2.17, 4.46, 19.64], [6.74, 6.73, 31.57], [6.74, 4.49, 30.88], [3.37, 5.61, 29.95], [5.62, 5.61, 29.08], [3.37, 5.61, 28.19], [4.5, 6.73, 27.28], [4.49, 4.49, 26.53], [6.74, 4.49, 24.77], [6.74, 6.73, 24.03], [5.62, 5.61, 23.1], [5.62, 7.85, 22.21], [5.61, 5.6, 21.33], [4.5, 4.49, 20.46], [4.52, 6.81, 19.64], [0.01, 4.49, 31.57], [0.01, 2.24, 30.88], [5.62, 3.36, 29.95], [7.86, 3.36, 29.08], [5.62, 3.36, 28.19], [6.74, 4.49, 27.28], [6.74, 2.24, 26.53], [0.01, 2.24, 24.77], [0.01, 4.49, 24.02], [7.86, 3.37, 23.1], [7.86, 5.61, 22.21], [7.86, 3.36, 21.31], [6.72, 2.26, 20.48], [6.83, 4.51, 19.64], [2.25, 2.24, 31.57], [2.25, 8.97, 30.88], [7.86, 1.12, 29.95], [1.13, 1.12, 29.08], [7.86, 1.12, 28.19], [0.01, 2.24, 27.28], [0.01, 8.98, 26.53], [2.25, 8.97, 24.77], [2.26, 2.25, 24.03], [1.13, 1.12, 23.12], [1.13, 3.36, 22.21], [1.14, 1.13, 21.38], [0.01, 8.98, 20.58], [8.95, 2.06, 19.66], [6.74, 2.24, 31.57], [6.74, 8.97, 30.88], [3.37, 1.12, 29.95], [5.62, 1.12, 29.08], [3.37, 1.12, 28.19], [4.5, 2.24, 27.28], [4.49, 8.98, 26.53], [6.74, 8.97, 24.77], [6.74, 2.25, 24.02], [5.61, 1.12, 23.1], [5.62, 3.36, 22.21], [5.62, 1.12, 21.31], [4.5, 8.97, 20.44], [4.47, 2.16, 19.64]], "largest_force_eV_per_A": 0.055}, "run_times": ["structure search with the learned potential PET-MAD and D3 (220 atoms): 246 s on 16 vCPUs (AMD EPYC).", "r²SCAN+rVV10 relaxation of a slab in our DFT code, 3 runs (108 to 220 atoms): 100 to 583 s each on 16 vCPUs (AMD EPYC).", "r²SCAN+rVV10 single point of a slab in our DFT code, 3 runs (108 to 220 atoms): 57 to 464 s each on 16 vCPUs (AMD EPYC)."]}